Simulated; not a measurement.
{"formula": "Ca2MnO4", "space_group": "Pbam", "property": "magnetic ground state among collinear orders", "method": {"name": "r²SCAN+U (U = 1.7 eV on Mn)", "program": "dft", "known_error": "On oxides and halides with a U in our tests, it told rightly whether a magnet has a net moment or is an antiferromagnet in 158 of 184, missed measured ordered moments by 0.3 μB on average, and gave an order to 10 of 11 that really have none. Its competing phases and elements may have used any of our builds. Put on one zero, their energies agreed within 0.13 meV per atom in nine of ten, but about one magnetic run in fifty ended in another state."}, "notes": ["The moments are spins alone, and a site's is that within a sphere whose radius is about 0.4 of its atom's shortest bond.", "A label such as O1 counts that element's sites, in the structure's order.", "In our tests on oxides, the gap in r²SCAN with a U missed measured ones by 0.5 eV on average, and was about as often too wide as too narrow."], "caution": "Some of these results are doubtful; see the notes after them.", "structure": {"cell": {"a": 5.672, "b": 9.327, "c": 3.109}, "sites": [["Ca", "4g", 0.0799, 0.3177, 0], ["Mn", "2b", 0, 0, 0.5], ["O", "4g", 0.2098, 0.0489, 0], ["O", "4h", 0.1254, 0.8141, 0.5]], "relaxed_in": "r²SCAN+U (U = 1.7 eV on Mn)", "starting_structure": "a calculated one from the Open Quantum Materials Database"}, "values": {"magnetic_order": "antiferromagnetic", "kind_of_order_is_decided_in_this_method": true, "net_moment_μB_per_formula_unit": 0.0, "site_moments_μB": {"Mn": [2.7, -2.7], "O1": [0.08, -0.08]}, "list_of_orders": [{"order": "the ground state's order (spins opposed in none of the Mn–Mn pairs at 3.11 Å, all at 5.46 Å and none at 5.67 Å)", "energy_meV_per_magnetic_atom": -0.7}, {"order": "spins opposed in none of the Mn–Mn pairs at 3.11 Å, half at 5.46 Å and none at 5.67 Å", "energy_meV_per_magnetic_atom": -0.3}, {"order": "parallel spins", "energy_meV_per_magnetic_atom": 0}, {"order": "spins opposed in none of the Mn–Mn pairs at 3.11 Å, half at 5.46 Å and all at 5.67 Å", "energy_meV_per_magnetic_atom": 0.3}, {"order": "spins opposed in all of the Mn–Mn pairs at 3.11 Å, none at 5.46 Å and none at 5.67 Å", "energy_meV_per_magnetic_atom": 18.2}]}, "ground_state": {"method": "r²SCAN+U", "program": "dft", "energy_above_hull_meV_per_atom": 46}, "notes_on_the_results": {"notes": ["By their coarse meshes of k-points, the list's energies can be several meV off.", "The crystal lies 46 meV per atom above another structure of this formula, one from the Materials Project in space group I4_1/acd.", "Spins are parallel out to 3.11 Å, and opposed in all of the Mn–Mn pairs at 5.46 Å and in none at 5.67 Å. The spins form alternating (010) layers, 4.7 Å apart.", "This is the lowest state found from 12 collinear starts. The list's distances and energies, per Mn, are from rougher runs with fewer k-points, on the structure relaxed from parallel spins. With the full k-points, and relaxed only where that promised a gain, this state lies 0.7 meV per Mn below parallel spins. Relaxing this order promised next to no gain, so its structure is the one to which the parallel start relaxed. The list leaves out further states, from +7.4 up."]}}